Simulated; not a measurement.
{"material": "amorphous Nb₀.₅Si₀.₅O₁.₉₃N₀.₂₁ on GaN", "family": "amorphous insulators on GaN and silicon carbide", "design": {"channel": "GaN", "host": "Si", "guest": "Nb", "share": 0.5, "nitrogen": 0.1}, "what": "one periodic stack of amorphous Nb₀.₅Si₀.₅O₁.₉₃N₀.₂₁ and GaN(0001), with two interfaces", "formula": "Ga120Nb18H18N128O78Si18", "method": "Quenched from the melt with the learned potential PET-MAD, and partly relaxed in r²SCAN with the channel's inner planes held. The barriers use this stack's line-up, HSE06 edges for the channel, and dielectric-dependent PBE0 edges for the vibrating glass. The channel is two mirrored halves, whose backs are capped with hydrogen and face each other across a gap.", "check_against_measurements": {"summary": "Barriers for holes were compared with 18 photoemission values from three groups, mostly of simple oxides on GaN. A change of insulator within one group's values was 0.63 eV off, against 1.03 eV for predicting no change, but among the metal oxides alone it was hardly better than predicting no change. Barriers for electrons failed the same check (1.6 eV off, no better than no change), and oxynitrides, the interface's own dipole and the other properties are unchecked.", "properties": {"barrier for holes": {"bar": "missed, with an error in a change of 0.63 eV, where 0.5 was allowed and predicting no change gives 1.03", "least_change_taken_as_resolved": "0.65 eV"}}, "failed": {"barrier for electrons": "an error in a change of 1.63 eV, against a bar of 0.50 and 1.60 for predicting no change"}}, "known_limit": "Against 12 measured cases on GaN and SiC, ten of this method's conduction edges were within about 0.8 eV, as often high as low. MgO's was about 3 eV too low, and that of an oxide of Al and Ti 1.5 eV too high. So a change in the barrier for electrons between insulators was no better than predicting none.", "caveats": ["By our own rule, a cell is partly crystallised if its cations' strongest Bragg peak is over half a perfect crystal's. Glassy ones have 0.15 to 0.4 of it, and some lie between.", "The hybrid's gaps of these glasses can miss those of real films by about 2 eV either way. Silica's is 9.9 eV against a measured 8.9 (Afanas'ev and Stesmans, 2000), and MgO's barriers on GaN are 2.3 eV for holes and 0.1 for electrons, against a measured 1.2 and 2.8 (Supardan and colleagues, 2019)."], "against_photoemission": "This very pair wasn't compared. In the check's SiO₂ on GaN, the barrier for holes is within 0.1 eV of the median of 2 series of measurements (whose values span 1.2 eV). Nitrogen moves the valence edge, and this design may miss by another amount.", "quench_ps": 13.8, "partly_crystallised": false, "strongest_bragg_peak_of_the_cations": 0.213, "barriers_ev": {"electrons": 2.513, "holes": -0.144}, "r2scan_gap_at_one_k_point_ev": 0.158, "largest_force_left_ev_angstrom": 0.279, "structure_from_learned_potential": {"lattice_angstrom": [[9.567, 5.524, 0.0], [-9.567, 5.524, 0.0], [0.0, 0.0, 48.713]], "sites_fractional": [["Ga", 0.9824, 0.4934, 0.5738], ["Ga", 0.1591, 0.8341, 0.576], ["Ga", 0.9992, 0.0058, 0.5767], ["Ga", 0.1674, 0.3386, 0.5765], ["Ga", 0.3259, 0.6642, 0.5765], ["Ga", 0.3338, 0.1666, 0.5692], ["Ga", 0.5017, 0.5025, 0.5766], ["Ga", 0.6697, 0.8326, 0.5763], ["Ga", 0.4932, 0.9922, 0.5784], ["Ga", 0.6799, 0.339, 0.5745], ["Ga", 0.8318, 0.6706, 0.5733], ["Ga", 0.834, 0.1662, 0.5761], ["N", 0.1555, 0.6635, 0.5634], ["N", 0.3311, 0.9975, 0.5629], ["N", 0.1692, 0.1717, 0.5626], ["N", 0.3339, 0.501, 0.5635], ["N", 0.4989, 0.8302, 0.5641], ["N", 0.5054, 0.3333, 0.564], ["N", 0.6634, 0.6658, 0.5619], ["N", 0.8324, 0.003, 0.5625], ["N", 0.6617, 0.1604, 0.5647], ["N", 0.8292, 0.5055, 0.559], ["N", 0.9981, 0.8418, 0.562], ["N", 0.9975, 0.3336, 0.5627], ["Ga", 0.1651, 0.6662, 0.5229], ["Ga", 0.3333, 0.9978, 0.5221], ["Ga", 0.1649, 0.1669, 0.522], ["Ga", 0.3336, 0.5004, 0.5231], ["Ga", 0.5004, 0.8327, 0.5234], ["Ga", 0.5026, 0.3355, 0.5222], ["Ga", 0.6663, 0.6669, 0.5223], ["Ga", 0.8331, 0.0001, 0.5227], ["Ga", 0.6657, 0.1647, 0.5233], ["Ga", 0.8334, 0.5011, 0.5205], ["Ga", 0.9999, 0.8349, 0.5224], ["Ga", 0.9996, 0.3331, 0.5225], ["N", 0.0, 0.5, 0.5095], ["N", 0.1667, 0.8333, 0.5095], ["N", 0.0, 0.0, 0.5095], ["N", 0.1667, 0.3333, 0.5095], ["N", 0.3333, 0.6667, 0.5095], ["N", 0.3333, 0.1667, 0.5095], ["N", 0.5, 0.5, 0.5095], ["N", 0.6667, 0.8333, 0.5095], ["N", 0.5, 0.0, 0.5095], ["N", 0.6667, 0.3333, 0.5095], ["N", 0.8333, 0.6667, 0.5095], ["N", 0.8333, 0.1667, 0.5095], ["Ga", 0.0, 0.5, 0.4693], ["Ga", 0.1667, 0.8333, 0.4693], ["Ga", 0.0, 0.0, 0.4693], ["Ga", 0.1667, 0.3333, 0.4693], ["Ga", 0.3333, 0.6667, 0.4693], ["Ga", 0.3333, 0.1667, 0.4693], ["Ga", 0.5, 0.5, 0.4693], ["Ga", 0.6667, 0.8333, 0.4693], ["Ga", 0.5, 0.0, 0.4693], ["Ga", 0.6667, 0.3333, 0.4693], ["Ga", 0.8333, 0.6667, 0.4693], ["Ga", 0.8333, 0.1667, 0.4693], ["N", 0.1667, 0.6667, 0.4562], ["N", 0.3333, 1.0, 0.4562], ["N", 0.1667, 0.1667, 0.4562], ["N", 0.3333, 0.5, 0.4562], ["N", 0.5, 0.8333, 0.4562], ["N", 0.5, 0.3333, 0.4562], ["N", 0.6667, 0.6667, 0.4562], ["N", 0.8333, 1.0, 0.4562], ["N", 0.6667, 0.1667, 0.4562], ["N", 0.8333, 0.5, 0.4562], ["N", 0.0, 0.8333, 0.4562], ["N", 1.0, 0.3333, 0.4562], ["Ga", 0.1667, 0.6667, 0.416], ["Ga", 0.3333, 1.0, 0.416], ["Ga", 0.1667, 0.1667, 0.416], ["Ga", 0.3333, 0.5, 0.416], ["Ga", 0.5, 0.8333, 0.416], ["Ga", 0.5, 0.3333, 0.416], ["Ga", 0.6667, 0.6667, 0.416], ["Ga", 0.8333, 1.0, 0.416], ["Ga", 0.6667, 0.1667, 0.416], ["Ga", 0.8333, 0.5, 0.416], ["Ga", 0.0, 0.8333, 0.416], ["Ga", 1.0, 0.3333, 0.416], ["N", 0.0, 0.5, 0.4029], ["N", 0.1667, 0.8333, 0.4029], ["N", 0.0, 0.0, 0.4029], ["N", 0.1667, 0.3333, 0.4029], ["N", 0.3333, 0.6667, 0.4029], ["N", 0.3333, 0.1667, 0.4029], ["N", 0.5, 0.5, 0.4029], ["N", 0.6667, 0.8333, 0.4029], ["N", 0.5, 0.0, 0.4029], ["N", 0.6667, 0.3333, 0.4029], ["N", 0.8333, 0.6667, 0.4029], ["N", 0.8333, 0.1667, 0.4029], ["Ga", 0.0, 0.5, 0.3627], ["Ga", 0.1667, 0.8333, 0.3627], ["Ga", 0.0, 0.0, 0.3627], ["Ga", 0.1667, 0.3333, 0.3627], ["Ga", 0.3333, 0.6667, 0.3627], ["Ga", 0.3333, 0.1667, 0.3627], ["Ga", 0.5, 0.5, 0.3627], ["Ga", 0.6667, 0.8333, 0.3627], ["Ga", 0.5, 0.0, 0.3627], ["Ga", 0.6667, 0.3333, 0.3627], ["Ga", 0.8333, 0.6667, 0.3627], ["Ga", 0.8333, 0.1667, 0.3627], ["N", 0.1667, 0.6667, 0.3496], ["N", 0.3333, 1.0, 0.3496], ["N", 0.1667, 0.1667, 0.3496], ["N", 0.3333, 0.5, 0.3496], ["N", 0.5, 0.8333, 0.3496], ["N", 0.5, 0.3333, 0.3496], ["N", 0.6667, 0.6667, 0.3496], ["N", 0.8333, 1.0, 0.3496], ["N", 0.6667, 0.1667, 0.3496], ["N", 0.8333, 0.5, 0.3496], ["N", 0.0, 0.8333, 0.3496], ["N", 1.0, 0.3333, 0.3496], ["H", 0.3333, 1.0, 0.3286], ["H", 0.1667, 0.1667, 0.3286], ["H", 0.3333, 0.5, 0.3286], ["H", 0.5, 0.8333, 0.3286], ["H", 0.6667, 0.6667, 0.3286], ["H", 0.6667, 0.1667, 0.3286], ["H", 0.8333, 0.5, 0.3286], ["H", 0.0, 0.8333, 0.3286], ["H", 1.0, 0.3333, 0.3286], ["Ga", 0.0029, 0.5069, 0.0006], ["Ga", 0.1698, 0.8402, 0.9999], ["Ga", 0.0006, 0.9988, 0.0055], ["Ga", 0.1715, 0.3376, 0.9982], ["Ga", 0.3387, 0.6779, 0.9996], ["Ga", 0.337, 0.167, 0.0009], ["Ga", 0.5001, 0.5006, 0.0004], ["Ga", 0.6655, 0.8306, 0.0013], ["Ga", 0.5104, 0.0043, 0.0032], ["Ga", 0.6679, 0.3348, 0.0026], ["Ga", 0.83, 0.6644, 0.0009], ["Ga", 0.8363, 0.1697, 0.0015], ["N", 0.1697, 0.6738, 0.0125], ["N", 0.3398, 0.0033, 0.0133], ["N", 0.1684, 0.1672, 0.0127], ["N", 0.3339, 0.5065, 0.0122], ["N", 0.5046, 0.8349, 0.0149], ["N", 0.4994, 0.3325, 0.0139], ["N", 0.6653, 0.664, 0.0141], ["N", 0.834, 0.0, 0.0133], ["N", 0.6748, 0.1736, 0.015], ["N", 0.8349, 0.5027, 0.0141], ["N", 0.9978, 0.8308, 0.0136], ["N", 0.0064, 0.3394, 0.0121], ["Ga", 0.1676, 0.6677, 0.0531], ["Ga", 0.3341, 0.0004, 0.0536], ["Ga", 0.1682, 0.1683, 0.0538], ["Ga", 0.3336, 0.5015, 0.0527], ["Ga", 0.5001, 0.8325, 0.0542], ["Ga", 0.5001, 0.3335, 0.0538], ["Ga", 0.6662, 0.6658, 0.0537], ["Ga", 0.832, 0.9996, 0.0541], ["Ga", 0.6679, 0.1678, 0.0545], ["Ga", 0.8338, 0.5005, 0.0539], ["Ga", 0.9995, 0.8315, 0.0541], ["Ga", 0.0017, 0.3348, 0.0529], ["N", 0.0, 0.5, 0.0665], ["N", 0.1667, 0.8333, 0.0665], ["N", 0.0, 0.0, 0.0665], ["N", 0.1667, 0.3333, 0.0665], ["N", 0.3333, 0.6667, 0.0665], ["N", 0.3333, 0.1667, 0.0665], ["N", 0.5, 0.5, 0.0665], ["N", 0.6667, 0.8333, 0.0665], ["N", 0.5, 0.0, 0.0665], ["N", 0.6667, 0.3333, 0.0665], ["N", 0.8333, 0.6667, 0.0665], ["N", 0.8333, 0.1667, 0.0665], ["Ga", 0.0, 0.5, 0.1066], ["Ga", 0.1667, 0.8333, 0.1066], ["Ga", 0.0, 0.0, 0.1066], ["Ga", 0.1667, 0.3333, 0.1066], ["Ga", 0.3333, 0.6667, 0.1066], ["Ga", 0.3333, 0.1667, 0.1066], ["Ga", 0.5, 0.5, 0.1066], ["Ga", 0.6667, 0.8333, 0.1066], ["Ga", 0.5, 0.0, 0.1066], ["Ga", 0.6667, 0.3333, 0.1066], ["Ga", 0.8333, 0.6667, 0.1066], ["Ga", 0.8333, 0.1667, 0.1066], ["N", 0.1667, 0.6667, 0.1198], ["N", 0.3333, 1.0, 0.1198], ["N", 0.1667, 0.1667, 0.1198], ["N", 0.3333, 0.5, 0.1198], ["N", 0.5, 0.8333, 0.1198], ["N", 0.5, 0.3333, 0.1198], ["N", 0.6667, 0.6667, 0.1198], ["N", 0.8333, 1.0, 0.1198], ["N", 0.6667, 0.1667, 0.1198], ["N", 0.8333, 0.5, 0.1198], ["N", 0.0, 0.8333, 0.1198], ["N", 1.0, 0.3333, 0.1198], ["Ga", 0.1667, 0.6667, 0.1599], ["Ga", 0.3333, 1.0, 0.1599], ["Ga", 0.1667, 0.1667, 0.1599], ["Ga", 0.3333, 0.5, 0.1599], ["Ga", 0.5, 0.8333, 0.1599], ["Ga", 0.5, 0.3333, 0.1599], ["Ga", 0.6667, 0.6667, 0.1599], ["Ga", 0.8333, 1.0, 0.1599], ["Ga", 0.6667, 0.1667, 0.1599], ["Ga", 0.8333, 0.5, 0.1599], ["Ga", 0.0, 0.8333, 0.1599], ["Ga", 1.0, 0.3333, 0.1599], ["N", 0.0, 0.5, 0.1731], ["N", 0.1667, 0.8333, 0.1731], ["N", 0.0, 0.0, 0.1731], ["N", 0.1667, 0.3333, 0.1731], ["N", 0.3333, 0.6667, 0.1731], ["N", 0.3333, 0.1667, 0.1731], ["N", 0.5, 0.5, 0.1731], ["N", 0.6667, 0.8333, 0.1731], ["N", 0.5, 0.0, 0.1731], ["N", 0.6667, 0.3333, 0.1731], ["N", 0.8333, 0.6667, 0.1731], ["N", 0.8333, 0.1667, 0.1731], ["Ga", 0.0, 0.5, 0.2133], ["Ga", 0.1667, 0.8333, 0.2133], ["Ga", 0.0, 0.0, 0.2133], ["Ga", 0.1667, 0.3333, 0.2133], ["Ga", 0.3333, 0.6667, 0.2133], ["Ga", 0.3333, 0.1667, 0.2133], ["Ga", 0.5, 0.5, 0.2133], ["Ga", 0.6667, 0.8333, 0.2133], ["Ga", 0.5, 0.0, 0.2133], ["Ga", 0.6667, 0.3333, 0.2133], ["Ga", 0.8333, 0.6667, 0.2133], ["Ga", 0.8333, 0.1667, 0.2133], ["N", 0.1667, 0.6667, 0.2264], ["N", 0.3333, 1.0, 0.2264], ["N", 0.1667, 0.1667, 0.2264], ["N", 0.3333, 0.5, 0.2264], ["N", 0.5, 0.8333, 0.2264], ["N", 0.5, 0.3333, 0.2264], ["N", 0.6667, 0.6667, 0.2264], ["N", 0.8333, 1.0, 0.2264], ["N", 0.6667, 0.1667, 0.2264], ["N", 0.8333, 0.5, 0.2264], ["N", 0.0, 0.8333, 0.2264], ["N", 1.0, 0.3333, 0.2264], ["H", 0.3333, 1.0, 0.2473], ["H", 0.1667, 0.1667, 0.2473], ["H", 0.3333, 0.5, 0.2473], ["H", 0.5, 0.8333, 0.2473], ["H", 0.6667, 0.6667, 0.2473], ["H", 0.6667, 0.1667, 0.2473], ["H", 0.8333, 0.5, 0.2473], ["H", 0.0, 0.8333, 0.2473], ["H", 1.0, 0.3333, 0.2473], ["O", 0.318, 0.1521, 0.7364], ["O", 0.2074, 0.8227, 0.7804], ["Nb", 0.9754, 0.4667, 0.8444], ["Nb", 0.9582, 0.0318, 0.6924], ["O", 0.9878, 0.5414, 0.9635], ["O", 0.029, 0.6521, 0.646], ["O", 0.4074, 0.7528, 0.8572], ["O", 0.6836, 0.3471, 0.9644], ["O", 0.6597, 0.6689, 0.6545], ["Nb", 0.2414, 0.7447, 0.8445], ["O", 0.9429, 0.9688, 0.7628], ["O", 0.7008, 0.7261, 0.7585], ["O", 0.957, 0.2302, 0.7728], ["O", 0.1105, 0.9955, 0.6968], ["O", 0.1343, 0.0593, 0.8503], ["Si", 0.4101, 0.4056, 0.8856], ["O", 0.1612, 0.0362, 0.9195], ["O", 0.142, 0.3314, 0.6134], ["Si", 0.7184, 0.4915, 0.8781], ["O", 0.916, 0.9189, 0.9438], ["Si", 0.2545, 0.0208, 0.9431], ["N", 0.0527, 0.204, 0.6625], ["Nb", 0.118, 0.2354, 0.8413], ["O", 0.4562, 0.7776, 0.9092], ["O", 0.3628, 0.3447, 0.9168], ["O", 0.8621, 0.1796, 0.618], ["O", 0.2031, 0.3234, 0.9615], ["O", 0.1996, 0.3098, 0.8095], ["O", 0.8019, 0.4265, 0.8632], ["O", 0.9316, 0.8327, 0.6469], ["O", 0.5333, 0.6386, 0.7072], ["O", 0.4647, 0.424, 0.746], ["O", 0.7734, 0.5191, 0.9103], ["Si", 0.5323, 0.5115, 0.6452], ["O", 0.6531, 0.2208, 0.6418], ["O", 0.1819, 0.5546, 0.6642], ["O", 0.2669, 0.8662, 0.6691], ["Si", 0.7921, 0.8928, 0.7474], ["Si", 0.7656, 0.7705, 0.8857], ["O", 0.3593, 0.7486, 0.9637], ["Nb", 0.0536, 0.1411, 0.7823], ["O", 0.7076, 0.7155, 0.9168], ["Si", 0.0244, 0.1894, 0.628], ["O", 0.8619, 0.6534, 0.6091], ["O", 0.5491, 0.3948, 0.8783], ["O", 0.9158, 0.4693, 0.8092], ["Nb", 0.6105, 0.8221, 0.6875], ["N", 0.801, 0.8741, 0.7127], ["Nb", 0.2847, 0.9934, 0.6956], ["O", 0.4506, 0.9553, 0.6148], ["O", 0.3361, 0.1795, 0.9597], ["O", 0.6635, 0.8016, 0.9642], ["Nb", 0.16, 0.9582, 0.8232], ["O", 0.4418, 0.1483, 0.6785], ["O", 0.7007, 0.3127, 0.6919], ["Nb", 0.8264, 0.4661, 0.9423], ["Nb", 0.35, 0.8021, 0.639], ["Nb", 0.2073, 0.3888, 0.677], ["N", 0.5684, 0.933, 0.7073], ["Nb", 0.0429, 0.6338, 0.7848], ["O", 0.9856, 0.1347, 0.9119], ["Si", 0.001, 0.9964, 0.9153], ["O", 0.9206, 0.3808, 0.6532], ["O", 0.7046, 0.9667, 0.7573], ["N", 0.3192, 0.9218, 0.7274], ["O", 0.103, 0.6357, 0.8693], ["O", 0.8596, 0.3378, 0.9215], ["Nb", 0.8441, 0.1634, 0.9278], ["Si", 0.8174, 0.4378, 0.7103], ["Si", 0.8109, 0.2898, 0.6302], ["N", 0.1451, 0.431, 0.71], ["O", 0.3628, 0.979, 0.9298], ["Si", 0.4944, 0.7285, 0.8809], ["O", 0.5233, 0.4916, 0.6128], ["O", 0.0105, 0.0541, 0.6129], ["O", 0.87, 0.1686, 0.9645], ["O", 0.3854, 0.4808, 0.658], ["O", 0.1737, 0.6025, 0.8201], ["Si", 0.0279, 0.5357, 0.6655], ["O", 0.2786, 0.3217, 0.8662], ["N", 0.4878, 0.7919, 0.6566], ["O", 0.2871, 0.6588, 0.6126], ["O", 0.741, 0.5252, 0.7203], ["O", 0.482, 0.4612, 0.9638], ["N", 0.2009, 0.0634, 0.7899], ["O", 0.6607, 0.8195, 0.8737], ["O", 0.0498, 0.76, 0.8237], ["Si", 0.313, 0.2958, 0.734], ["O", 0.9709, 0.1538, 0.7174], ["Si", 0.7681, 0.768, 0.947], ["O", 0.3109, 0.9417, 0.8383], ["Nb", 0.6191, 0.5854, 0.7325], ["O", 0.2986, 0.3173, 0.7017], ["O", 0.6701, 0.0232, 0.9208], ["Si", 0.5898, 0.271, 0.6674], ["O", 0.9742, 0.0823, 0.8173], ["O", 0.7286, 0.8354, 0.6112], ["O", 0.7881, 0.9381, 0.6626], ["O", 0.1396, 0.8543, 0.6128], ["O", 0.8225, 0.3803, 0.603], ["Nb", 0.5182, 0.9232, 0.7459], ["Nb", 0.3018, 0.0024, 0.7628], ["O", 0.9253, 0.8957, 0.8895], ["Si", 0.9928, 0.7519, 0.6283], ["O", 0.9186, 0.6473, 0.7663], ["Nb", 0.0345, 0.3645, 0.7411], ["O", 0.4804, 0.0487, 0.772], ["O", 0.7613, 0.6473, 0.8675], ["O", 0.9584, 0.546, 0.694], ["O", 0.4531, 0.5682, 0.8847], ["O", 0.1625, 0.9105, 0.9662], ["O", 0.8625, 0.3637, 0.7334], ["O", 0.8071, 0.6571, 0.9623], ["N", 0.0085, 0.3231, 0.8521], ["O", 0.5678, 0.0189, 0.9678], ["Nb", 0.4695, 0.8923, 0.9395], ["O", 0.1016, 0.5274, 0.7628], ["Si", 0.346, 0.3384, 0.9493], ["Si", 0.7783, 0.8178, 0.6406], ["O", 0.5777, 0.4045, 0.6586], ["O", 0.4248, 0.7526, 0.7563], ["O", 0.1887, 0.2893, 0.7528]]}, "structure_after_r2scan": {"lattice_angstrom": [[9.567, 5.524, 0.0], [-9.567, 5.524, 0.0], [0.0, 0.0, 48.713]], "sites_fractional": [["Ga", 0.9789, 0.5017, 0.5768], ["Ga", 0.1633, 0.8327, 0.5762], ["Ga", 0.9984, 0.0021, 0.5771], ["Ga", 0.1653, 0.3367, 0.5768], ["Ga", 0.3275, 0.6625, 0.5771], ["Ga", 0.3309, 0.1629, 0.5697], ["Ga", 0.5031, 0.497, 0.5773], ["Ga", 0.673, 0.8283, 0.5767], ["Ga", 0.4971, 0.9907, 0.5771], ["Ga", 0.6733, 0.3301, 0.5743], ["Ga", 0.8356, 0.6655, 0.5746], ["Ga", 0.8349, 0.1683, 0.5765], ["N", 0.1588, 0.6628, 0.5633], ["N", 0.333, 0.9964, 0.5626], ["N", 0.1671, 0.1692, 0.5624], ["N", 0.3357, 0.4984, 0.5641], ["N", 0.5019, 0.8263, 0.5639], ["N", 0.5018, 0.3279, 0.5632], ["N", 0.666, 0.6606, 0.5622], ["N", 0.8327, 0.0021, 0.563], ["N", 0.6622, 0.1564, 0.5631], ["N", 0.8227, 0.4977, 0.559], ["N", 0.9994, 0.8392, 0.5625], ["N", 0.9976, 0.3382, 0.5636], ["Ga", 0.165, 0.6654, 0.5234], ["Ga", 0.3335, 0.9978, 0.5223], ["Ga", 0.1649, 0.1669, 0.5223], ["Ga", 0.3339, 0.5001, 0.5237], ["Ga", 0.5008, 0.8319, 0.5237], ["Ga", 0.5022, 0.3346, 0.5224], ["Ga", 0.6669, 0.6659, 0.5228], ["Ga", 0.833, 0.0003, 0.5232], ["Ga", 0.6662, 0.1646, 0.523], ["Ga", 0.8332, 0.5004, 0.521], ["Ga", 0.9999, 0.8345, 0.523], ["Ga", 0.9994, 0.3346, 0.5235], ["N", 0.0, 0.5, 0.5095], ["N", 0.1667, 0.8333, 0.5095], ["N", 0.0, 0.0, 0.5095], ["N", 0.1667, 0.3333, 0.5095], ["N", 0.3333, 0.6667, 0.5095], ["N", 0.3333, 0.1667, 0.5095], ["N", 0.5, 0.5, 0.5095], ["N", 0.6667, 0.8333, 0.5095], ["N", 0.5, 0.0, 0.5095], ["N", 0.6667, 0.3333, 0.5095], ["N", 0.8333, 0.6667, 0.5095], ["N", 0.8333, 0.1667, 0.5095], ["Ga", 0.0, 0.5, 0.4693], ["Ga", 0.1667, 0.8333, 0.4693], ["Ga", 0.0, 0.0, 0.4693], ["Ga", 0.1667, 0.3333, 0.4693], ["Ga", 0.3333, 0.6667, 0.4693], ["Ga", 0.3333, 0.1667, 0.4693], ["Ga", 0.5, 0.5, 0.4693], ["Ga", 0.6667, 0.8333, 0.4693], ["Ga", 0.5, 0.0, 0.4693], ["Ga", 0.6667, 0.3333, 0.4693], ["Ga", 0.8333, 0.6667, 0.4693], ["Ga", 0.8333, 0.1667, 0.4693], ["N", 0.1667, 0.6667, 0.4562], ["N", 0.3333, 1.0, 0.4562], ["N", 0.1667, 0.1667, 0.4562], ["N", 0.3333, 0.5, 0.4562], ["N", 0.5, 0.8333, 0.4562], ["N", 0.5, 0.3333, 0.4562], ["N", 0.6667, 0.6667, 0.4562], ["N", 0.8333, 1.0, 0.4562], ["N", 0.6667, 0.1667, 0.4562], ["N", 0.8333, 0.5, 0.4562], ["N", 0.0, 0.8333, 0.4562], ["N", 1.0, 0.3333, 0.4562], ["Ga", 0.1667, 0.6667, 0.416], ["Ga", 0.3333, 1.0, 0.416], ["Ga", 0.1667, 0.1667, 0.416], ["Ga", 0.3333, 0.5, 0.416], ["Ga", 0.5, 0.8333, 0.416], ["Ga", 0.5, 0.3333, 0.416], ["Ga", 0.6667, 0.6667, 0.416], ["Ga", 0.8333, 1.0, 0.416], ["Ga", 0.6667, 0.1667, 0.416], ["Ga", 0.8333, 0.5, 0.416], ["Ga", 0.0, 0.8333, 0.416], ["Ga", 1.0, 0.3333, 0.416], ["N", 0.0, 0.5, 0.4029], ["N", 0.1667, 0.8333, 0.4029], ["N", 0.0, 0.0, 0.4029], ["N", 0.1667, 0.3333, 0.4029], ["N", 0.3333, 0.6667, 0.4029], ["N", 0.3333, 0.1667, 0.4029], ["N", 0.5, 0.5, 0.4029], ["N", 0.6667, 0.8333, 0.4029], ["N", 0.5, 0.0, 0.4029], ["N", 0.6667, 0.3333, 0.4029], ["N", 0.8333, 0.6667, 0.4029], ["N", 0.8333, 0.1667, 0.4029], ["Ga", 0.0, 0.5, 0.3627], ["Ga", 0.1667, 0.8333, 0.3627], ["Ga", 0.0, 0.0, 0.3627], ["Ga", 0.1667, 0.3333, 0.3627], ["Ga", 0.3333, 0.6667, 0.3627], ["Ga", 0.3333, 0.1667, 0.3627], ["Ga", 0.5, 0.5, 0.3627], ["Ga", 0.6667, 0.8333, 0.3627], ["Ga", 0.5, 0.0, 0.3627], ["Ga", 0.6667, 0.3333, 0.3627], ["Ga", 0.8333, 0.6667, 0.3627], ["Ga", 0.8333, 0.1667, 0.3627], ["N", 0.1667, 0.6667, 0.3496], ["N", 0.3333, 1.0, 0.3496], ["N", 0.1667, 0.1667, 0.3496], ["N", 0.3333, 0.5, 0.3496], ["N", 0.5, 0.8333, 0.3496], ["N", 0.5, 0.3333, 0.3496], ["N", 0.6667, 0.6667, 0.3496], ["N", 0.8333, 1.0, 0.3496], ["N", 0.6667, 0.1667, 0.3496], ["N", 0.8333, 0.5, 0.3496], ["N", 0.0, 0.8333, 0.3496], ["N", 1.0, 0.3333, 0.3496], ["H", 0.3333, 1.0, 0.3286], ["H", 0.1667, 0.1667, 0.3286], ["H", 0.3333, 0.5, 0.3286], ["H", 0.5, 0.8333, 0.3286], ["H", 0.6667, 0.6667, 0.3286], ["H", 0.6667, 0.1667, 0.3286], ["H", 0.8333, 0.5, 0.3286], ["H", 0.0, 0.8333, 0.3286], ["H", 1.0, 0.3333, 0.3286], ["Ga", 0.0017, 0.5073, 0.9996], ["Ga", 0.169, 0.8396, 0.9994], ["Ga", 0.0005, 0.999, 0.0041], ["Ga", 0.1697, 0.3375, 0.9979], ["Ga", 0.3389, 0.6786, 0.9989], ["Ga", 0.336, 0.1671, 0.0001], ["Ga", 0.499, 0.5, 0.9994], ["Ga", 0.6649, 0.8307, 0.0006], ["Ga", 0.5106, 0.0046, 0.0027], ["Ga", 0.6678, 0.3348, 0.0016], ["Ga", 0.8293, 0.6643, 0.0], ["Ga", 0.8351, 0.1691, 0.0004], ["N", 0.1693, 0.6736, 0.0123], ["N", 0.3396, 0.0037, 0.013], ["N", 0.168, 0.1672, 0.0125], ["N", 0.3336, 0.5067, 0.0119], ["N", 0.5047, 0.8351, 0.0149], ["N", 0.499, 0.3323, 0.0134], ["N", 0.6644, 0.6634, 0.0138], ["N", 0.834, 0.0001, 0.0131], ["N", 0.6753, 0.1745, 0.0149], ["N", 0.8342, 0.503, 0.0139], ["N", 0.9972, 0.831, 0.0133], ["N", 0.0053, 0.3398, 0.012], ["Ga", 0.1674, 0.6676, 0.0527], ["Ga", 0.3343, 0.0007, 0.0533], ["Ga", 0.1678, 0.1681, 0.0534], ["Ga", 0.3336, 0.5017, 0.0523], ["Ga", 0.5002, 0.8326, 0.0539], ["Ga", 0.5001, 0.3335, 0.0533], ["Ga", 0.666, 0.6656, 0.0533], ["Ga", 0.8322, 0.9997, 0.0537], ["Ga", 0.6681, 0.1681, 0.0541], ["Ga", 0.8336, 0.5006, 0.0535], ["Ga", 0.9992, 0.8316, 0.0537], ["Ga", 0.0014, 0.335, 0.0525], ["N", 0.0, 0.5, 0.0665], ["N", 0.1667, 0.8333, 0.0665], ["N", 0.0, 0.0, 0.0665], ["N", 0.1667, 0.3333, 0.0665], ["N", 0.3333, 0.6667, 0.0665], ["N", 0.3333, 0.1667, 0.0665], ["N", 0.5, 0.5, 0.0665], ["N", 0.6667, 0.8333, 0.0665], ["N", 0.5, 0.0, 0.0665], ["N", 0.6667, 0.3333, 0.0665], ["N", 0.8333, 0.6667, 0.0665], ["N", 0.8333, 0.1667, 0.0665], ["Ga", 0.0, 0.5, 0.1066], ["Ga", 0.1667, 0.8333, 0.1066], ["Ga", 0.0, 0.0, 0.1066], ["Ga", 0.1667, 0.3333, 0.1066], ["Ga", 0.3333, 0.6667, 0.1066], ["Ga", 0.3333, 0.1667, 0.1066], ["Ga", 0.5, 0.5, 0.1066], ["Ga", 0.6667, 0.8333, 0.1066], ["Ga", 0.5, 0.0, 0.1066], ["Ga", 0.6667, 0.3333, 0.1066], ["Ga", 0.8333, 0.6667, 0.1066], ["Ga", 0.8333, 0.1667, 0.1066], ["N", 0.1667, 0.6667, 0.1198], ["N", 0.3333, 1.0, 0.1198], ["N", 0.1667, 0.1667, 0.1198], ["N", 0.3333, 0.5, 0.1198], ["N", 0.5, 0.8333, 0.1198], ["N", 0.5, 0.3333, 0.1198], ["N", 0.6667, 0.6667, 0.1198], ["N", 0.8333, 1.0, 0.1198], ["N", 0.6667, 0.1667, 0.1198], ["N", 0.8333, 0.5, 0.1198], ["N", 0.0, 0.8333, 0.1198], ["N", 1.0, 0.3333, 0.1198], ["Ga", 0.1667, 0.6667, 0.1599], ["Ga", 0.3333, 1.0, 0.1599], ["Ga", 0.1667, 0.1667, 0.1599], ["Ga", 0.3333, 0.5, 0.1599], ["Ga", 0.5, 0.8333, 0.1599], ["Ga", 0.5, 0.3333, 0.1599], ["Ga", 0.6667, 0.6667, 0.1599], ["Ga", 0.8333, 1.0, 0.1599], ["Ga", 0.6667, 0.1667, 0.1599], ["Ga", 0.8333, 0.5, 0.1599], ["Ga", 0.0, 0.8333, 0.1599], ["Ga", 1.0, 0.3333, 0.1599], ["N", 0.0, 0.5, 0.1731], ["N", 0.1667, 0.8333, 0.1731], ["N", 0.0, 0.0, 0.1731], ["N", 0.1667, 0.3333, 0.1731], ["N", 0.3333, 0.6667, 0.1731], ["N", 0.3333, 0.1667, 0.1731], ["N", 0.5, 0.5, 0.1731], ["N", 0.6667, 0.8333, 0.1731], ["N", 0.5, 0.0, 0.1731], ["N", 0.6667, 0.3333, 0.1731], ["N", 0.8333, 0.6667, 0.1731], ["N", 0.8333, 0.1667, 0.1731], ["Ga", 0.0, 0.5, 0.2133], ["Ga", 0.1667, 0.8333, 0.2133], ["Ga", 0.0, 0.0, 0.2133], ["Ga", 0.1667, 0.3333, 0.2133], ["Ga", 0.3333, 0.6667, 0.2133], ["Ga", 0.3333, 0.1667, 0.2133], ["Ga", 0.5, 0.5, 0.2133], ["Ga", 0.6667, 0.8333, 0.2133], ["Ga", 0.5, 0.0, 0.2133], ["Ga", 0.6667, 0.3333, 0.2133], ["Ga", 0.8333, 0.6667, 0.2133], ["Ga", 0.8333, 0.1667, 0.2133], ["N", 0.1667, 0.6667, 0.2264], ["N", 0.3333, 1.0, 0.2264], ["N", 0.1667, 0.1667, 0.2264], ["N", 0.3333, 0.5, 0.2264], ["N", 0.5, 0.8333, 0.2264], ["N", 0.5, 0.3333, 0.2264], ["N", 0.6667, 0.6667, 0.2264], ["N", 0.8333, 1.0, 0.2264], ["N", 0.6667, 0.1667, 0.2264], ["N", 0.8333, 0.5, 0.2264], ["N", 0.0, 0.8333, 0.2264], ["N", 1.0, 0.3333, 0.2264], ["H", 0.3333, 1.0, 0.2473], ["H", 0.1667, 0.1667, 0.2473], ["H", 0.3333, 0.5, 0.2473], ["H", 0.5, 0.8333, 0.2473], ["H", 0.6667, 0.6667, 0.2473], ["H", 0.6667, 0.1667, 0.2473], ["H", 0.8333, 0.5, 0.2473], ["H", 0.0, 0.8333, 0.2473], ["H", 1.0, 0.3333, 0.2473], ["O", 0.3212, 0.1144, 0.7376], ["O", 0.1903, 0.7813, 0.7822], ["Nb", 0.9632, 0.4491, 0.8456], ["Nb", 0.9653, 0.0089, 0.6927], ["O", 0.9871, 0.5418, 0.963], ["O", 0.073, 0.6573, 0.6484], ["O", 0.3828, 0.7371, 0.8583], ["O", 0.6821, 0.3455, 0.9637], ["O", 0.6659, 0.6472, 0.6533], ["Nb", 0.2117, 0.739, 0.8483], ["O", 0.9486, 0.9409, 0.7631], ["O", 0.711, 0.6979, 0.7578], ["O", 0.9569, 0.1882, 0.7743], ["O", 0.1152, 0.9701, 0.6963], ["O", 0.1709, 0.0931, 0.8585], ["Si", 0.406, 0.4133, 0.886], ["O", 0.1576, 0.0259, 0.9187], ["O", 0.1424, 0.3208, 0.6135], ["Si", 0.7097, 0.4878, 0.8776], ["O", 0.9148, 0.9181, 0.9428], ["Si", 0.2524, 0.018, 0.9428], ["N", 0.0576, 0.1882, 0.6628], ["Nb", 0.1195, 0.233, 0.8428], ["O", 0.4564, 0.791, 0.9086], ["O", 0.3492, 0.3374, 0.9161], ["O", 0.8651, 0.1686, 0.6182], ["O", 0.1992, 0.323, 0.9614], ["O", 0.1864, 0.2961, 0.8095], ["O", 0.7862, 0.4173, 0.8625], ["O", 0.9347, 0.7957, 0.6431], ["O", 0.5427, 0.609, 0.7056], ["O", 0.4699, 0.3907, 0.7461], ["O", 0.7672, 0.5158, 0.91], ["Si", 0.5421, 0.487, 0.6452], ["O", 0.6559, 0.1933, 0.6449], ["O", 0.1859, 0.5165, 0.665], ["O", 0.2997, 0.8711, 0.67], ["Si", 0.7971, 0.8657, 0.7477], ["Si", 0.757, 0.7687, 0.8847], ["O", 0.3621, 0.7499, 0.9636], ["Nb", 0.0611, 0.1104, 0.7837], ["O", 0.7051, 0.7167, 0.9163], ["Si", 0.0273, 0.1788, 0.6286], ["O", 0.9307, 0.6317, 0.6037], ["O", 0.5401, 0.3952, 0.8785], ["O", 0.9064, 0.4447, 0.8094], ["Nb", 0.6193, 0.7984, 0.6876], ["N", 0.8068, 0.8541, 0.7124], ["Nb", 0.2959, 0.9778, 0.6994], ["O", 0.4756, 0.9658, 0.6138], ["O", 0.3301, 0.1771, 0.9593], ["O", 0.6622, 0.8006, 0.9638], ["Nb", 0.1653, 0.9743, 0.8301], ["O", 0.4568, 0.1393, 0.684], ["O", 0.7231, 0.2969, 0.6926], ["Nb", 0.8247, 0.4644, 0.9414], ["Nb", 0.3796, 0.8162, 0.6388], ["Nb", 0.2186, 0.3643, 0.6783], ["N", 0.5697, 0.9012, 0.7078], ["Nb", 0.0442, 0.5823, 0.7826], ["O", 0.9917, 0.1362, 0.9112], ["Si", 0.9996, 0.9936, 0.914], ["O", 0.9267, 0.3824, 0.6501], ["O", 0.7039, 0.9331, 0.7574], ["N", 0.3171, 0.8857, 0.7297], ["O", 0.0811, 0.6107, 0.8729], ["O", 0.8585, 0.3369, 0.9211], ["Nb", 0.8514, 0.1656, 0.9273], ["Si", 0.8351, 0.4221, 0.7116], ["Si", 0.8075, 0.273, 0.6308], ["N", 0.1595, 0.4082, 0.7119], ["O", 0.3674, 0.9829, 0.9307], ["Si", 0.485, 0.7293, 0.8802], ["O", 0.5401, 0.472, 0.6122], ["O", 0.0154, 0.044, 0.6134], ["O", 0.8789, 0.1723, 0.9642], ["O", 0.3923, 0.4503, 0.6571], ["O", 0.1513, 0.5977, 0.823], ["Si", 0.0438, 0.5216, 0.6659], ["O", 0.282, 0.3557, 0.8646], ["N", 0.5165, 0.7958, 0.6544], ["O", 0.3001, 0.6658, 0.6133], ["O", 0.7468, 0.5016, 0.7197], ["O", 0.4774, 0.4585, 0.963], ["N", 0.2156, 0.0435, 0.7928], ["O", 0.652, 0.8177, 0.8726], ["O", 0.0559, 0.7807, 0.8349], ["Si", 0.319, 0.2597, 0.735], ["O", 0.9802, 0.133, 0.7175], ["Si", 0.767, 0.768, 0.9462], ["O", 0.3109, 0.9418, 0.8433], ["Nb", 0.6211, 0.5548, 0.7325], ["O", 0.3025, 0.2828, 0.7027], ["O", 0.6784, 0.022, 0.9219], ["Si", 0.6015, 0.2525, 0.6705], ["O", 0.0031, 0.0454, 0.8209], ["O", 0.7499, 0.8085, 0.6089], ["O", 0.8043, 0.9159, 0.6618], ["O", 0.1685, 0.8598, 0.6134], ["O", 0.8014, 0.3508, 0.6029], ["Nb", 0.5131, 0.8799, 0.7463], ["Nb", 0.2988, 0.9599, 0.7664], ["O", 0.9182, 0.8941, 0.8884], ["Si", 0.0275, 0.7402, 0.6281], ["O", 0.9293, 0.5939, 0.7606], ["Nb", 0.0445, 0.3267, 0.741], ["O", 0.4735, 0.9945, 0.7752], ["O", 0.7529, 0.644, 0.8671], ["O", 0.9731, 0.5301, 0.6943], ["O", 0.4564, 0.5768, 0.889], ["O", 0.1597, 0.9079, 0.966], ["O", 0.8813, 0.3449, 0.7339], ["O", 0.8055, 0.6572, 0.9617], ["N", 0.9919, 0.3015, 0.8526], ["O", 0.5762, 0.0234, 0.9681], ["Nb", 0.4747, 0.896, 0.9397], ["O", 0.1184, 0.4831, 0.7654], ["Si", 0.3403, 0.336, 0.9485], ["Si", 0.7875, 0.7948, 0.64], ["O", 0.5924, 0.3844, 0.6586], ["O", 0.4309, 0.7046, 0.7533], ["O", 0.1933, 0.2508, 0.7538]]}, "definitions": "The barrier for holes is the channel's valence edge less the insulator's, and that for electrons is the insulator's conduction edge less the channel's. By our own rule, the glass's valence edge passes over one filled level for every 20 anions, which in oxides usually puts it 0.2 to 0.7 eV under the highest, and with nitrogen can put it further. Its conduction edge passes over up to as many empty levels that are spread over fewer than ten atoms.", "run_times": ["r²SCAN and HSE06 on the channel's crystal (4 atoms): 11 s on 16 vCPUs (Intel Xeon).", "melt, quench and vibrations of the glass with PET-MAD, 6 runs (107 atoms): 1,673 to 2,183 s each on 4 vCPUs (AMD EPYC).", "r²SCAN relaxation of the glass in the DFT code, 6 runs (107 atoms): 275 to 1,195 s each on 16 vCPUs (Intel Xeon).", "levels of the glass in the DFT code, once with HSE06 and twice with dielectric-dependent PBE0, 6 runs (107 atoms): 284 to 1,560 s each on 16 vCPUs (Intel Xeon).", "melt and quench of the insulator on the channel with PET-MAD, 10 runs (290 atoms): 813 to 2,011 s each on 16 vCPUs (AMD EPYC, Intel Xeon).", "r²SCAN relaxation of the stack in the DFT code, 10 runs (380 atoms): 601 to 1,205 s each on 16 vCPUs (Intel Xeon)."]}